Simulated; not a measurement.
{"formula": "BaCuO2", "space_group": "Cmcm", "property": "lattice thermal conductivity", "of": {"temperature_K": 600}, "method": {"name": "the phonons' Boltzmann equation with three-phonon, four-phonon and isotope scattering but none by spins, and wave-like tunnelling between branches, on forces from r²SCAN", "program": "The DFT code, phono3py 4.13 and FourPhonon 1.3, with our own scripts for the force constants"}, "notes": ["The crystal is taken as perfectly ordered, and any mixing of its elements on one kind of site, as in a solid solution, would usually lower the conductivity, and greatly if their masses differ widely.", "The conductivity is a mean over directions, for the perfect lattice as it is at 0 K, whether or not that survives to this temperature.", "The force constants were fitted to the forces in 68 randomly displaced supercells, with Born charges found by perturbation theory with PBEsol+U, on the crystal as relaxed in that.", "The strongest bonds set the cubic forces' share, which says little of a loosely held atom.", "The carriers' medians are weighted by the heat that each mode carries, and that of the free path needn't be the product of the other two. These medians follow whichever modes still carry the heat, so more scattering can raise them.", "The carriers' speed along a direction is only its part that way, and the figures that name no direction are of the mean.", "Branches are counted from the lowest at each wavevector.", "The phonons' mesh has 1,386 wavevectors, and a listed mode's share of the heat is that of all its equivalent wavevectors together. The modes nearest Γ also stand for the longer waves that the mesh misses, so their shares, and those of the lowest frequencies, depend on the mesh. The four-phonon rates are sampled at random, so the lifetime and share of a mode that is scattered mostly that way can be far off.", "Tunnelling between branches is in the conductivity, and is left out of the shares of the heat and of the medians. Tunnelling isn't calculated again for any figure in grains, with one isotope or without four-phonon scattering.", "The grains' walls are taken to scatter every phonon.", "The heat capacity and the diffusivity too are the vibrations' alone.", "Wavevectors q are in the reciprocal axes of the conventional cell.", "The remaining notes are on the crystal's structure and ground state.", "r²SCAN can choose the wrong magnetic order, or give one to a crystal that really has none."], "caution": "Some of these results are doubtful; see the notes after them.", "structure": {"cell": {"a": 5.884, "b": 9.267, "c": 4.752}, "sites": [["Ba", "4c", 0, 0.3487, 0.25], ["Cu", "4a", 0, 0, 0], ["O", "8g", 0.2247, 0.0891, 0.25]], "relaxed_in": "r²SCAN", "starting_structure": "a calculated one from the Alexandria database"}, "values": {"conductivity_W_per_m_K": 1.9, "conductivity_by_axis_W_per_m_K": {"a": 1.4, "b": 1.4, "c": 2.8}, "isotopically_pure_conductivity_W_per_m_K": 1.9, "conductivity_in_100_nm_grains_W_per_m_K": 1.7, "lattice_thermal_diffusivity_mm2_per_s": 0.76, "isochoric_heat_capacity_MJ_per_m3_K": 2.46, "heat_carriers": {"median_free_path_nm": 2.8, "median_speed_km_per_s": 2.6, "median_lifetime_ps": 0.93, "percent_of_heat_capacity_that_carries_half_the_heat": 4.1}, "heat_carriers_along_the_best_direction": {"median_speed_km_per_s": 3.0, "median_lifetime_ps": 0.66, "percent_of_heat_capacity_that_carries_half_the_heat": 3.4}, "heat_carriers_along_the_worst_direction": {"median_speed_km_per_s": 2.0, "median_lifetime_ps": 2.5, "percent_of_heat_capacity_that_carries_half_the_heat": 0.41}, "frequency_below_which_heat_is_carried_cm-1": {"50%": 96, "90%": 337}, "percent_of_heat_by_frequency_cm-1": {"0 to 50": 31, "50 to 100": 20, "100 to 150": 11, "150 to 200": 14, "200 to 250": 7, "250 to 300": 5, "300 to 350": 2, "350 to 400": 4, "400 to 450": 3, "over 450": 3}, "percent_of_heat_by_branch": {"1": 7, "2": 20, "3": 15, "4": 4, "5": 5, "6": 5, "7 to 24": 44}, "modes_that_carry_the_most_heat": [{"branch": 3, "at": "q = (0, 1/7, 0)", "equivalent_wavevectors": 2, "frequency_cm-1": 26, "speed_km_per_s": 4.9, "lifetime_ps": 30, "percent_of_heat": 3.3}, {"branch": 2, "at": "q = (1/9, 1/7, 0)", "equivalent_wavevectors": 4, "frequency_cm-1": 23, "speed_km_per_s": 2.8, "lifetime_ps": 33, "percent_of_heat": 2.5}, {"branch": 3, "at": "q = (1/9, 0, 0)", "equivalent_wavevectors": 2, "frequency_cm-1": 32, "speed_km_per_s": 5.0, "lifetime_ps": 11, "percent_of_heat": 1.8}, {"branch": 2, "at": "q = (0, 0, 1/11)", "equivalent_wavevectors": 2, "frequency_cm-1": 15, "speed_km_per_s": 2.4, "lifetime_ps": 39, "percent_of_heat": 1.4}, {"branch": 2, "at": "q = (1/9, 1/7, 1/11)", "equivalent_wavevectors": 8, "frequency_cm-1": 29, "speed_km_per_s": 2.6, "lifetime_ps": 12, "percent_of_heat": 1.4}, {"branch": 3, "at": "q = (0, 1/7, 1/11)", "equivalent_wavevectors": 4, "frequency_cm-1": 37, "speed_km_per_s": 4.3, "lifetime_ps": 7.7, "percent_of_heat": 1.4}, {"branch": 3, "at": "q = (1/9, 1/7, 1/11)", "equivalent_wavevectors": 8, "frequency_cm-1": 44, "speed_km_per_s": 4.1, "lifetime_ps": 4.2, "percent_of_heat": 1.3}, {"branch": 2, "at": "q = (0, 1/7, 0)", "equivalent_wavevectors": 2, "frequency_cm-1": 12, "speed_km_per_s": 2.4, "lifetime_ps": 49, "percent_of_heat": 1.2}], "heat_capacity_weighted_anharmonic_linewidth_percent_of_frequency": 6.9, "cubic_forces_at_classical_thermal_displacements_percent_of_harmonic": 27, "four_phonon_percent_of_heat_carrying_phonons_scattering": 24, "tunnelling_percent_of_conductivity": 17}, "ground_state": {"method": "r²SCAN", "program": "dft", "energy_above_hull_meV_per_atom": 21, "magnetic_order": "antiferromagnetic"}, "notes_on_the_results": {"notes": ["The forces are those of its antiferromagnetic order at 0 K. Its spins then have less symmetry than the crystal, so the fit averages the force constants over their domains, and misses the harmonic forces by 0.7%. Heat that the spins carry is left out, and so is their scattering of phonons. In our test at 300 K, MnF₂, MnO and MnTe, and NiO and Fe₂O₃ with a U, came out at 0.7 to 1.4 times their measured conductivities, but Cr₂O₃ at 3.4 times.", "The conductivity would be 39% higher without four-phonon scattering, and 2% lower in the relaxation-time approximation.", "Our own correction for the longest sound waves, which phono3py's mesh samples poorly, gives 6% of the conductivity.", "At 600 K its phonons are strongly damped. Heat then also shifts their frequencies, which is left out, and can change the value by a third or more.", "A separate calculation of its harmonic spectrum, by frozen waves, found no imaginary mode at its own wavevectors.", "The remaining notes are on the crystal's structure and ground state.", "The crystal lies 21 meV per atom above another structure of this formula, one from the Materials Project in space group Cmcm too but with its atoms arranged differently.", "Without a U, the gap in r²SCAN of a compound with moments on an open d shell can be several times too narrow."], "on_the_method": {"known_error": "In our test of r²SCAN near 300 K on 7 crystals with such strongly damped phonons, it was typically a factor of 1.4 from the measured value, and mostly too low. None of those was a metal or a magnet, or held hydrogen."}}, "run_times": {"this_property": ["Drawing of randomly displaced supercells: 1 s on 4 vCPUs (Intel Xeon).", "r²SCAN single point, 72 runs (spin-polarised): from 66 s (48 atoms, 8 k-points) to 7.8 min (80 atoms, 12 k-points) on 16 vCPUs, summing to 4.2 h.", "PBEsol+U single point, 4 runs (16 atoms, spin-polarised): from 10 s (24 k-points, light settings) to 43 s (40 k-points) on 4 vCPUs, summing to 91 s.", "PBEsol+U single point (16 atoms, 150 k-points, spin-polarised): 36 s on 16 vCPUs (AMD EPYC).", "PBEsol+U search for the lowest filling of the orbitals, 2 runs (16 atoms, 12 k-points, spin-polarised, light settings): 10 s each on 4 vCPUs.", "PBEsol+U relaxation (16 atoms, 40 k-points, spin-polarised, 7 steps): 81 s on 16 vCPUs (AMD EPYC).", "PBEsol+U single point with band energies, 3 runs (16 atoms, 150 k-points, spin-polarised): from 36 s (bands at 30 k-points) to 49 s (bands at 60 k-points) on 16 vCPUs (AMD EPYC), summing to 2.2 min.", "PBEsol+U DFPT permittivity and Born charges with their ground state (16 atoms, 100 k-points, 400-point k-mesh for the field's response in a reduced basis, spin-polarised): 9.3 min on 16 vCPUs (AMD EPYC).", "phono3py and FourPhonon, phonon Boltzmann transport with three-phonon scattering and randomly sampled four-phonon processes, after a fit of force constants to given forces (8 atoms, 1,386 three-phonon q-points): 4.4 min on 16 vCPUs (AMD EPYC).", "Together these used 72 vCPU-hours."]}}